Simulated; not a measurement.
{"formula": "CdS", "space_group": "P6_3mc", "property": "spontaneous polarisation and its reversal", "method": {"name": "r²SCAN+rVV10, by the Berry phase along a path from a relaxed non-polar structure, at 0 K", "program": "The DFT code, with our own scripts for that structure, the path, the branch and the barrier", "known_error": "The error of these figures isn't known, since our tests against measurement counted no such run."}, "notes": ["References were sought only in the crystal's primitive cell. An antipolar order that needs a larger cell wasn't tried, and could lie far lower, even below the crystal.", "The search can miss a real ferroelectric, as in our tests it did NaNO₂, which reverses by turning its groups.", "The remaining notes are on the crystal's structure and ground state.", "A crystal with this formula and space group has been made, but this one began from another, predicted structure, and needn't have the same arrangement of atoms.", "The gap in r²SCAN+rVV10 is typically 20 to 30% too narrow, by our tests."], "caution": "Some of these results are doubtful; see the notes after them.", "values": {"spontaneous_polarisation_μC_per_cm2": null, "switching_barrier_upper_bound_meV_per_atom": null, "polar_well_depth_upper_bound_meV_per_atom": null, "ideal_switching_field_upper_bound_MV_per_cm": null}, "structure": {"cell": {"a": 4.141, "c": 13.489}, "sites": [["Cd", "2a", 0, 0, 0], ["Cd", "2b", "1/3", "2/3", 0.2502], ["S", "2a", 0, 0, 0.188], ["S", "2b", "1/3", "2/3", 0.4382]], "relaxed_in": "r²SCAN+rVV10", "starting_structure": "a calculated one from the Alexandria database"}, "ground_state": {"method": "r²SCAN+rVV10", "program": "dft", "energy_above_hull_meV_per_atom": 0, "magnetic_order": "none"}, "notes_on_the_results": {"notes": ["This run failed a check, so its figures are only in these notes, as calculated, and aren't given as values. The route that was found is so long and so high that it says little of the crystal's own polarisation.", "The polarisation came out as 53.4 μC/cm², along +c. The polarisation is the change from the reference, a non-polar structure halfway to the reversed crystal, on the one branch that the Berry phase follows over 11 points of a path from there to the crystal, which are interpolated and not relaxed. It is the charge that this route carries, and one that moves other atoms, or turns whole molecules, can give another size or the opposite sign.", "Relaxed with its symmetry held, the reference has space group Fm-3m, and came out 37.0 meV per atom above the crystal.", "With its own axes and origin, it has a = 5.428 Å, with Cd at 4a (0, 0, 0) and S at 4b (0.5, 0.5, 0.5).", "From the reference to the crystal, the crystal's sites move along the polarisation by Cd1 +0.83, Cd2 +0.84, S1 0.00 and S2 0.00 Å, measured from the mean of the S atoms. The largest shift in any direction is 1.46 Å, of Cd.", "Barrier to reversal: at most 128 meV per atom, at 48% of the way from the crystal to the reference. The points between the two are interpolated and not relaxed, so the hump may be far smaller or absent on a better path, and another route could be easier. Without the hump, the barrier would be the reference's own height.", "Ideal switching field: at most 107 MV/cm, from the path's steepest slope of the energy against the polarisation, with the whole crystal turning over at once. Real crystals switch at far lower fields, by moving the walls between domains, if they don't break down first.", "The path has a gap at every point that was calculated, and the reference's is 0.73 eV.", "Another reference, in space group C2/c, lies 278 meV per atom above the crystal. It gives no polarisation, since it has no gap, or one under 0.15 eV, in r²SCAN+rVV10 (whose gaps are usually too narrow).", "The search found only far references, which take a large shear, or a shift of over 1.2 Å for some atom or 0.56 Å as a root mean square. A real crystal may well not switch by so long a route."]}, "run_times": {"this_property": ["The learned potential PET-OMat, screening of polarisation-switching paths (8 atoms, 2 paths): 14 s on 4 vCPUs (AMD EPYC).", "r²SCAN+rVV10 relaxation, 2 runs (8 atoms, 48 k-points): 24 s (11 steps) and 28 s (12 steps) on 4 vCPUs (AMD EPYC).", "r²SCAN+rVV10 relaxation, 2 runs (8 atoms): 7 s (128 k-points, 4 steps) and 8 s (216 k-points, 5 steps) on 16 vCPUs (AMD EPYC).", "r²SCAN+rVV10 single point, 2 runs: 4 s (2 atoms, 1,024 k-points) and 7 s (8 atoms, 256 k-points) on 4 vCPUs (AMD EPYC).", "r²SCAN+rVV10 single point (8 atoms, 480 k-points): 9 s on 16 vCPUs (AMD EPYC).", "r²SCAN+rVV10 single point with band energies, 4 runs (2 atoms, 8×8×8 k-mesh): from 4 s (bands at 20 k-points) to 5 s (bands at 108 k-points) on 4 vCPUs (AMD EPYC), summing to 17 s.", "r²SCAN+rVV10 single point with band energies, 2 runs (8 atoms, 300 k-points): 7 s (bands at 10 k-points) and 15 s (bands at 376 k-points) on 16 vCPUs (AMD EPYC).", "r²SCAN+rVV10 single point with Berry-phase polarisation, 11 runs (8 atoms, 400 k-points): 42 to 83 s each on 4 vCPUs (AMD EPYC), summing to 12 min.", "Together these used 68 vCPU-minutes."]}}